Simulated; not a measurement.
{"material": "amorphous Si₀.₈Al₀.₂O₁.₉ on monolayer MoSe₂", "family": "amorphous insulators on monolayer channels", "design": {"channel": "MoSe2", "host": "Si", "guest": "Al", "share": 0.2, "nitrogen": 0}, "what": "one periodic stack of amorphous Si₀.₈Al₀.₂O₁.₉ and monolayer MoSe₂, with two interfaces", "formula": "Al10Mo12H8O99Se24Si40", "method": "A stack is periodic, with one perfect trigonal prismatic sheet of 12 formula units between the two faces of a film of the insulator. The film was melted and quenched alone by the learned potential PET-MAD, with every mass set to 25 u, and four hydrogens on each face, which extra anions balance (two H₂O in an oxide). Restraints kept it within 21 Å, the anions apart, and each hydrogen on an anion near its face. That potential, with D3's dispersion, laid the sheet on the film and set the stack's height. Then r²SCAN+rVV10 relaxed its atoms for up to about eight steps at Γ, and r²SCAN at one other k-point lined up the sheet and the film's middle by the potentials at their atoms. The insulator's edges are medians over 6 cells of the glass alone, which PET-MAD quenched and r²SCAN relaxed. They are from PBE0 with 1/ε∞ of exact exchange, in one snapshot of PET-MAD's zero-point and 300 K vibrations. The sheet is cut from the 2H crystal, as r²SCAN+rVV10 relaxes that. Its edges are the free sheet's in HSE06, each moved as spin–orbit coupling moves r²SCAN's. The code is our DFT code, but for the crystal, the spin–orbit shifts and the glass's ε∞, which are VASP's.", "check_against_measurements": {"summary": "This method failed its check, against 20 barriers for holes by photoemission on MoS₂ and WS₂ of one or more layers. A change of insulator was 1.31 eV off (root mean square), where 0.5 was allowed and predicting no change gives 1.28. The values were 1.0 eV off, and the worst, one each of TiO₂ and ZnO, 2.5 eV. Three changes of channel on silica were 0.95 eV off, against 0.57. Six conduction edges by internal photoemission were from 0.4 eV too low to 1.4 eV too high. These figures are from before hydrogen was tethered to the anions in the melt. The channel's gap, which the barrier for electrons subtracts, is unchecked, as are the density, the permittivity and the bonds.", "properties": {}}, "caveats": ["The barriers rest on the dipoles of the film's faces, which the potential and the assumed amount of hydrogen set, and the standard errors leave that out. The potential feels no long-range field, and nothing keeps a film unpolarised. So a stack's barriers are for the film's middle, between faces whose own can differ by 2 eV. An insulator that is grown on a sheet may meet it quite differently, and its screening of the sheet's gap isn't included.", "A stack has a gap if r²SCAN gives it over 0.3 eV at its one k-point. The others are averaged in, and the mean is unsound if they are the majority.", "By our own rule, a cell is partly crystallised if its cations' strongest Bragg peak is over half a perfect crystal's. Glassy ones have 0.15 to 0.4 of it, and some lie between.", "The hybrid's gaps of these glasses can miss those of real films by about 2 eV either way. Silica's is 9.9 eV against a measured 8.9 (Afanas'ev and Stesmans, 2000).", "The quick quench leaves defects in some films, such as molecules of water, or silicon with under four anions."], "this_stack": {"electron_barrier_ev": 4.059, "hole_barrier_ev": 3.12, "r2scan_gap_at_one_k_point_ev": 1.997}, "mean_of_all_stacks": {"electron_barrier_ev": 2.297, "hole_barrier_ev": 4.881, "percent_with_a_gap": 100.0}, "partly_crystallised": false, "strongest_bragg_peak_of_the_cations": 0.207, "closest_pair_across_without_hydrogen": {"atoms": "Se–O", "angstrom": 2.9}, "hydrogens_on_no_anion": 0, "oxygens_with_two_or_more_hydrogens": 0, "silicons_with_under_four_anions": 0, "quench_ps": 13.8, "structure_from_learned_potential": {"lattice_angstrom": [[11.46, 0.0, 0.0], [-5.73, 9.924, 0.0], [0.0, 0.0, 29.752]], "sites_fractional": [["Mo", 0.1696, 0.6813, 0.0508], ["Se", 0.8351, 0.3477, 0.9953], ["Se", 0.836, 0.3465, 0.1066], ["Mo", 0.3354, 0.0123, 0.0505], ["Se", 0.0024, 0.6801, 0.9953], ["Se", 0.0036, 0.6816, 0.1067], ["Mo", 0.169, 0.1806, 0.0504], ["Se", 0.8359, 0.8468, 0.9952], ["Se", 0.8369, 0.8486, 0.1066], ["Mo", 0.3369, 0.5144, 0.0509], ["Se", 0.0022, 0.1806, 0.9948], ["Se", 0.0023, 0.1807, 0.1059], ["Mo", 0.5019, 0.8462, 0.0509], ["Se", 0.1696, 0.5142, 0.9952], ["Se", 0.1695, 0.5141, 0.1059], ["Mo", 0.5031, 0.347, 0.0511], ["Se", 0.169, 0.0132, 0.9949], ["Se", 0.1691, 0.0143, 0.1055], ["Mo", 0.6698, 0.6819, 0.0514], ["Se", 0.3369, 0.3478, 0.9954], ["Se", 0.3356, 0.3465, 0.1064], ["Mo", 0.8359, 0.0136, 0.0506], ["Se", 0.5032, 0.6803, 0.9954], ["Se", 0.5021, 0.6806, 0.1068], ["Mo", 0.6688, 0.1795, 0.051], ["Se", 0.336, 0.8464, 0.9949], ["Se", 0.3358, 0.8471, 0.1065], ["Mo", 0.837, 0.5147, 0.0515], ["Se", 0.5028, 0.1798, 0.9956], ["Se", 0.5008, 0.178, 0.106], ["Mo", 0.0022, 0.8469, 0.0508], ["Se", 0.6716, 0.5161, 0.9966], ["Se", 0.6693, 0.5147, 0.1066], ["Mo", 0.0023, 0.3472, 0.0506], ["Se", 0.6687, 0.0133, 0.9953], ["Se", 0.669, 0.013, 0.1064], ["O", 0.6621, 0.8661, 0.4242], ["O", 0.2908, 0.4281, 0.4981], ["Si", 0.2034, 0.0062, 0.7397], ["O", 0.0075, 0.3632, 0.4594], ["O", 0.0649, 0.6776, 0.5425], ["Si", 0.3792, 0.7374, 0.2867], ["O", 0.4367, 0.8716, 0.7478], ["O", 0.2301, 0.414, 0.4124], ["O", 0.1583, 0.694, 0.8649], ["Al", 0.85, 0.6098, 0.6638], ["O", 0.1198, 0.609, 0.6245], ["Al", 0.0092, 0.6972, 0.758], ["Si", 0.9818, 0.2782, 0.8282], ["O", 0.2416, 0.8509, 0.6594], ["Si", 0.6667, 0.2878, 0.3212], ["O", 0.5443, 0.3607, 0.9153], ["O", 0.1525, 0.9033, 0.3173], ["Si", 0.4443, 0.5048, 0.7254], ["O", 0.3281, 0.3868, 0.5919], ["O", 0.4869, 0.1039, 0.2382], ["O", 0.4387, 0.4886, 0.6719], ["O", 0.2013, 0.0044, 0.2138], ["O", 0.0461, 0.5353, 0.2941], ["O", 0.9919, 0.7645, 0.8216], ["Si", 0.0075, 0.5803, 0.5858], ["O", 0.6602, 0.4356, 0.4425], ["Si", 0.3164, 0.0106, 0.6494], ["O", 0.3498, 0.8951, 0.8284], ["Si", 0.8043, 0.7684, 0.5004], ["Si", 0.8108, 0.8628, 0.6559], ["O", 0.6739, 0.3311, 0.7685], ["O", 0.2773, 0.7535, 0.3203], ["O", 0.5623, 0.4819, 0.7464], ["O", 0.8463, 0.0965, 0.4644], ["O", 0.2597, 0.0289, 0.6017], ["O", 0.1354, 0.2062, 0.2123], ["Si", 0.9865, 0.0263, 0.6964], ["Si", 0.7928, 0.3201, 0.5586], ["Al", 0.8386, 0.6103, 0.8296], ["Si", 0.6924, 0.2413, 0.8068], ["O", 0.2872, 0.1755, 0.5301], ["Si", 0.1648, 0.2516, 0.7524], ["O", 0.7676, 0.2479, 0.5072], ["Si", 0.5203, 0.3477, 0.4684], ["O", 0.2089, 0.0124, 0.8471], ["O", 0.6077, 0.3383, 0.28], ["O", 0.6456, 0.279, 0.8536], ["O", 0.465, 0.6816, 0.3112], ["Si", 0.0779, 0.7957, 0.5092], ["O", 0.5142, 0.4042, 0.5197], ["O", 0.4064, 0.0117, 0.3228], ["Si", 0.4409, 0.973, 0.7857], ["O", 0.2152, 0.1446, 0.7709], ["O", 0.6727, 0.5299, 0.8472], ["O", 0.9729, 0.9729, 0.6444], ["O", 0.5238, 0.2016, 0.464], ["O", 0.5197, 0.904, 0.5899], ["O", 0.6318, 0.3402, 0.1922], ["O", 0.0094, 0.6292, 0.373], ["O", 0.9484, 0.4248, 0.5686], ["Al", 0.6498, 0.294, 0.4164], ["O", 0.4554, 0.6473, 0.7395], ["Al", 0.3263, 0.3402, 0.5371], ["O", 0.1724, 0.1405, 0.2839], ["O", 0.482, 0.8866, 0.266], ["Si", 0.2707, 0.8811, 0.34], ["O", 0.8441, 0.2648, 0.8085], ["O", 0.4845, 0.5867, 0.4377], ["O", 0.79, 0.7194, 0.6692], ["O", 0.5854, 0.4968, 0.603], ["Si", 0.512, 0.0342, 0.2823], ["Al", 0.6437, 0.7056, 0.4179], ["O", 0.0292, 0.4113, 0.3712], ["O", 0.6601, 0.6787, 0.3605], ["O", 0.0705, 0.5998, 0.7849], ["O", 0.4757, 0.0797, 0.6463], ["Al", 0.3312, 0.153, 0.8129], ["O", 0.1345, 0.3683, 0.2764], ["O", 0.0764, 0.4312, 0.8471], ["Al", 0.5734, 0.1137, 0.501], ["O", 0.2994, 0.3908, 0.7458], ["O", 0.7132, 0.8718, 0.2997], ["O", 0.0684, 0.254, 0.7906], ["O", 0.8184, 0.4038, 0.3318], ["O", 0.4683, 0.6488, 0.6033], ["Si", 0.3519, 0.4482, 0.4479], ["O", 0.4696, 0.0925, 0.5489], ["Si", 0.5342, 0.2632, 0.2344], ["Si", 0.6184, 0.7077, 0.3137], ["O", 0.7768, 0.7168, 0.4499], ["O", 0.639, 0.6222, 0.2738], ["Si", 0.6949, 0.4645, 0.7419], ["O", 0.9628, 0.8356, 0.5153], ["O", 0.2257, 0.9244, 0.5184], ["O", 0.1759, 0.6082, 0.4274], ["O", 0.3765, 0.0721, 0.7707], ["O", 0.7294, 0.6431, 0.5357], ["O", 0.1687, 0.8597, 0.7629], ["O", 0.8247, 0.5953, 0.768], ["O", 0.5, 0.8079, 0.6712], ["O", 0.4344, 0.3042, 0.8355], ["Si", 0.0454, 0.5517, 0.8363], ["O", 0.9016, 0.5164, 0.8552], ["Si", 0.12, 0.7078, 0.4138], ["Si", 0.5456, 0.8044, 0.6195], ["O", 0.5959, 0.0817, 0.7974], ["O", 0.7142, 0.4029, 0.5528], ["Si", 0.3051, 0.057, 0.5495], ["Si", 0.8691, 0.9664, 0.2952], ["Si", 0.9753, 0.4958, 0.3435], ["Si", 0.1115, 0.447, 0.4189], ["Si", 0.7063, 0.948, 0.4703], ["Si", 0.5781, 0.3745, 0.8616], ["O", 0.7695, 0.249, 0.4207], ["O", 0.9564, 0.9092, 0.2656], ["Si", 0.2369, 0.153, 0.2288], ["Si", 0.1568, 0.6941, 0.6706], ["O", 0.7178, 0.195, 0.5912], ["O", 0.9526, 0.1656, 0.8667], ["O", 0.6578, 0.1469, 0.3019], ["O", 0.3919, 0.2627, 0.226], ["Si", 0.1268, 0.5007, 0.2578], ["Si", 0.8548, 0.2393, 0.4615], ["O", 0.3884, 0.3257, 0.4428], ["Al", 0.1736, 0.842, 0.8271], ["O", 0.0416, 0.9491, 0.7284], ["Si", 0.0724, 0.976, 0.3052], ["O", 0.2747, 0.0703, 0.6922], ["O", 0.7064, 0.8579, 0.6199], ["O", 0.066, 0.745, 0.4574], ["Si", 0.0776, 0.217, 0.2618], ["O", 0.2793, 0.6254, 0.2501], ["O", 0.2367, 0.8519, 0.3923], ["Si", 0.4516, 0.5051, 0.6179], ["O", 0.9214, 0.1169, 0.273], ["O", 0.5766, 0.2596, 0.3645], ["Al", 0.5542, 0.0662, 0.5991], ["Si", 0.411, 0.7471, 0.7154], ["O", 0.74, 0.464, 0.6919], ["O", 0.8225, 0.9521, 0.7026], ["O", 0.8928, 0.5985, 0.6097], ["Si", 0.6471, 0.4957, 0.5548], ["O", 0.0143, 0.6664, 0.6969], ["O", 0.9719, 0.9957, 0.3391], ["O", 0.043, 0.4583, 0.2111], ["O", 0.25, 0.6599, 0.7028], ["O", 0.0783, 0.1861, 0.7073], ["O", 0.7471, 0.8714, 0.5086], ["O", 0.5915, 0.9815, 0.4872], ["H", 0.6037, 0.6243, 0.2447], ["H", 0.1074, 0.9419, 0.2075], ["H", 0.0922, 0.4802, 0.183], ["H", 0.7242, 0.4012, 0.2002], ["H", 0.8846, 0.149, 0.8886], ["H", 0.4871, 0.3952, 0.9245], ["H", 0.2516, 0.7151, 0.8641], ["H", 0.1268, 0.0141, 0.8529]]}, "structure_after_r2scan": {"lattice_angstrom": [[11.46, 0.0, 0.0], [-5.73, 9.924, 0.0], [0.0, 0.0, 29.752]], "sites_fractional": [["Mo", 0.1248, 0.7018, 0.05], ["Se", 0.7896, 0.3675, 0.994], ["Se", 0.7935, 0.368, 0.1056], ["Mo", 0.2898, 0.0327, 0.0508], ["Se", 0.9576, 0.7011, 0.9943], ["Se", 0.9585, 0.7014, 0.1062], ["Mo", 0.1247, 0.2016, 0.0499], ["Se", 0.7904, 0.8674, 0.9947], ["Se", 0.7919, 0.869, 0.1067], ["Mo", 0.2924, 0.5345, 0.05], ["Se", 0.9572, 0.2003, 0.994], ["Se", 0.9585, 0.2022, 0.1058], ["Mo", 0.4576, 0.8677, 0.0506], ["Se", 0.1255, 0.5352, 0.9939], ["Se", 0.125, 0.5344, 0.1049], ["Mo", 0.458, 0.3671, 0.0507], ["Se", 0.1242, 0.0336, 0.9944], ["Se", 0.1232, 0.035, 0.1058], ["Mo", 0.6247, 0.7023, 0.0512], ["Se", 0.2928, 0.3679, 0.9942], ["Se", 0.291, 0.3676, 0.1061], ["Mo", 0.7912, 0.0346, 0.0504], ["Se", 0.4592, 0.7021, 0.9947], ["Se", 0.4569, 0.7009, 0.1066], ["Mo", 0.6244, 0.2009, 0.0507], ["Se", 0.2916, 0.868, 0.9944], ["Se", 0.2905, 0.8667, 0.1066], ["Mo", 0.7919, 0.5346, 0.0504], ["Se", 0.4559, 0.1979, 0.9955], ["Se", 0.4563, 0.1991, 0.1064], ["Mo", 0.9571, 0.8674, 0.0504], ["Se", 0.6255, 0.5372, 0.9958], ["Se", 0.625, 0.5344, 0.1066], ["Mo", 0.9578, 0.3676, 0.0494], ["Se", 0.6242, 0.0345, 0.9947], ["Se", 0.6247, 0.0345, 0.1065], ["O", 0.6707, 0.8607, 0.4246], ["O", 0.298, 0.4203, 0.4988], ["Si", 0.2156, 0.0007, 0.74], ["O", 0.0154, 0.3601, 0.4592], ["O", 0.0734, 0.6713, 0.5424], ["Si", 0.3884, 0.7345, 0.2868], ["O", 0.4499, 0.8677, 0.747], ["O", 0.238, 0.4091, 0.4132], ["O", 0.1696, 0.6896, 0.8649], ["Al", 0.8617, 0.604, 0.664], ["O", 0.131, 0.6033, 0.6242], ["Al", 0.0218, 0.6913, 0.7579], ["Si", 0.9956, 0.2743, 0.8285], ["O", 0.2528, 0.8454, 0.6588], ["Si", 0.6748, 0.285, 0.3209], ["O", 0.5643, 0.3629, 0.9157], ["O", 0.161, 0.8994, 0.3171], ["Si", 0.456, 0.4995, 0.726], ["O", 0.3364, 0.3801, 0.5928], ["O", 0.4934, 0.1001, 0.2382], ["O", 0.4496, 0.4834, 0.6724], ["O", 0.2067, 0.0007, 0.211], ["O", 0.0562, 0.5315, 0.2944], ["O", 0.0048, 0.7586, 0.8206], ["Si", 0.018, 0.5742, 0.5857], ["O", 0.6682, 0.4307, 0.4426], ["Si", 0.3272, 0.0052, 0.6494], ["O", 0.3622, 0.8879, 0.8279], ["Si", 0.8128, 0.763, 0.5011], ["Si", 0.8237, 0.8577, 0.6558], ["O", 0.6852, 0.3256, 0.7688], ["O", 0.2867, 0.7506, 0.3206], ["O", 0.5746, 0.477, 0.7465], ["O", 0.8561, 0.0925, 0.4638], ["O", 0.2692, 0.0238, 0.6018], ["O", 0.1393, 0.202, 0.2118], ["Si", 0.9994, 0.0207, 0.6963], ["Si", 0.8026, 0.3153, 0.558], ["Al", 0.8509, 0.6057, 0.829], ["Si", 0.7056, 0.2362, 0.8069], ["O", 0.2976, 0.17, 0.5301], ["Si", 0.1765, 0.2456, 0.7525], ["O", 0.7767, 0.2436, 0.5066], ["Si", 0.5287, 0.3429, 0.4686], ["O", 0.2216, 0.0054, 0.8473], ["O", 0.613, 0.3335, 0.28], ["O", 0.6595, 0.2746, 0.8538], ["O", 0.4741, 0.6783, 0.3113], ["Si", 0.0861, 0.7896, 0.5094], ["O", 0.5225, 0.399, 0.5199], ["O", 0.415, 0.0088, 0.3229], ["Si", 0.4536, 0.9677, 0.7855], ["O", 0.2267, 0.1388, 0.7714], ["O", 0.685, 0.5248, 0.8461], ["O", 0.986, 0.9672, 0.6443], ["O", 0.5327, 0.1971, 0.4643], ["O", 0.5305, 0.8972, 0.59], ["O", 0.6306, 0.3368, 0.1914], ["O", 0.018, 0.6258, 0.373], ["O", 0.9583, 0.4186, 0.5682], ["Al", 0.6583, 0.2896, 0.4164], ["O", 0.4666, 0.6418, 0.74], ["Al", 0.3337, 0.3334, 0.5381], ["O", 0.178, 0.1336, 0.2827], ["O", 0.4909, 0.8836, 0.2659], ["Si", 0.2798, 0.8781, 0.3402], ["O", 0.8574, 0.2602, 0.809], ["O", 0.4926, 0.5809, 0.4391], ["O", 0.8021, 0.7139, 0.6691], ["O", 0.594, 0.4868, 0.6035], ["Si", 0.52, 0.0312, 0.2822], ["Al", 0.6512, 0.6997, 0.4187], ["O", 0.0376, 0.4074, 0.3711], ["O", 0.6655, 0.6717, 0.3614], ["O", 0.0831, 0.5937, 0.7846], ["O", 0.4864, 0.0741, 0.646], ["Al", 0.3432, 0.1473, 0.8134], ["O", 0.1447, 0.3637, 0.2776], ["O", 0.0898, 0.4274, 0.8474], ["Al", 0.5828, 0.1095, 0.5011], ["O", 0.3117, 0.3849, 0.7464], ["O", 0.7215, 0.8701, 0.3021], ["O", 0.0789, 0.2486, 0.7902], ["O", 0.8268, 0.4016, 0.3314], ["O", 0.4815, 0.6428, 0.6032], ["Si", 0.3594, 0.4424, 0.4487], ["O", 0.478, 0.0857, 0.5489], ["Si", 0.538, 0.2589, 0.2344], ["Si", 0.6276, 0.705, 0.3147], ["O", 0.7845, 0.7109, 0.4506], ["O", 0.6538, 0.6237, 0.2747], ["Si", 0.7067, 0.4585, 0.7418], ["O", 0.9709, 0.8293, 0.516], ["O", 0.2338, 0.9187, 0.5186], ["O", 0.1854, 0.6048, 0.4269], ["O", 0.3876, 0.0662, 0.771], ["O", 0.7362, 0.6382, 0.5365], ["O", 0.1816, 0.8536, 0.7625], ["O", 0.8375, 0.5888, 0.7675], ["O", 0.5132, 0.8014, 0.6712], ["O", 0.4463, 0.2971, 0.8369], ["Si", 0.0578, 0.5469, 0.8363], ["O", 0.914, 0.512, 0.8549], ["Si", 0.1287, 0.7042, 0.4137], ["Si", 0.5583, 0.7983, 0.6195], ["O", 0.6081, 0.0768, 0.7974], ["O", 0.7242, 0.3982, 0.5516], ["Si", 0.3143, 0.0509, 0.5497], ["Si", 0.8773, 0.9639, 0.2967], ["Si", 0.9837, 0.4922, 0.3434], ["Si", 0.12, 0.4437, 0.4187], ["Si", 0.7164, 0.9439, 0.4703], ["Si", 0.5925, 0.3704, 0.8616], ["O", 0.7776, 0.2439, 0.4203], ["O", 0.9614, 0.9029, 0.2671], ["Si", 0.2403, 0.1472, 0.2274], ["Si", 0.1683, 0.6889, 0.6704], ["O", 0.7262, 0.1891, 0.59], ["O", 0.9717, 0.165, 0.8674], ["O", 0.6663, 0.1446, 0.3014], ["O", 0.3952, 0.257, 0.226], ["Si", 0.1372, 0.4959, 0.2585], ["Si", 0.8636, 0.2349, 0.4609], ["O", 0.3967, 0.3205, 0.4428], ["Al", 0.1862, 0.8359, 0.8267], ["O", 0.054, 0.9436, 0.7285], ["Si", 0.08, 0.9718, 0.3058], ["O", 0.2868, 0.0651, 0.6924], ["O", 0.7194, 0.8532, 0.6197], ["O", 0.0737, 0.7391, 0.4577], ["Si", 0.0841, 0.2129, 0.2617], ["O", 0.2885, 0.6219, 0.2504], ["O", 0.2452, 0.8487, 0.3925], ["Si", 0.4617, 0.4982, 0.6185], ["O", 0.9283, 0.1127, 0.2733], ["O", 0.5859, 0.256, 0.3646], ["Al", 0.5636, 0.0588, 0.5989], ["Si", 0.4231, 0.7416, 0.7153], ["O", 0.7513, 0.4574, 0.6916], ["O", 0.8354, 0.9465, 0.7024], ["O", 0.9025, 0.5907, 0.6098], ["Si", 0.6556, 0.4898, 0.555], ["O", 0.0262, 0.661, 0.6967], ["O", 0.9827, 0.9958, 0.3399], ["O", 0.0527, 0.4472, 0.212], ["O", 0.2623, 0.6554, 0.7024], ["O", 0.0917, 0.1805, 0.7071], ["O", 0.7573, 0.8679, 0.5088], ["O", 0.6023, 0.9784, 0.4873], ["H", 0.6284, 0.6321, 0.2447], ["H", 0.1129, 0.9337, 0.207], ["H", 0.0955, 0.485, 0.1836], ["H", 0.7264, 0.3852, 0.1964], ["H", 0.9348, 0.172, 0.8957], ["H", 0.4979, 0.3874, 0.9233], ["H", 0.2625, 0.71, 0.866], ["H", 0.1403, 0.0071, 0.8547]]}, "definitions": "The barrier for holes is the channel's valence edge less the insulator's, and that for electrons is the insulator's conduction edge less the channel's. By our own rule, the glass's valence edge passes over one filled level for every 20 anions, which in oxides usually puts it 0.2 to 0.7 eV under the highest, and with nitrogen can put it further. Its conduction edge passes over up to as many empty levels that are spread over fewer than ten atoms.", "run_times": ["r²SCAN and HSE06 on the channel in our DFT code, 2 runs (3 to 12 atoms): 10 to 58 s each on 16 vCPUs (AMD EPYC).", "melt, quench and vibrations of the glass with PET-MAD, 6 runs (116 atoms): 2,184 to 2,346 s each on 4 vCPUs (AMD EPYC).", "r²SCAN relaxation of the glass in our DFT code, 6 runs (116 atoms): 107 to 225 s each on 16 vCPUs (AMD EPYC, Intel Xeon).", "levels of the glass in our DFT code, once with HSE06 and twice with dielectric-dependent PBE0, 6 runs (116 atoms): 189 to 423 s each on 16 vCPUs (AMD EPYC).", "melt and quench of the film with PET-MAD, 16 runs (157 atoms): 2,177 to 3,056 s each on 4 vCPUs (AMD EPYC).", "relaxation of the sheet on the film with PET-MAD and D3, 16 runs (193 atoms): 630 to 1,792 s each on 4 vCPUs (AMD EPYC).", "r²SCAN+rVV10 relaxation of the stack in our DFT code, 16 runs (193 atoms): 75 to 249 s each on 16 vCPUs (AMD EPYC, Intel Xeon)."]}